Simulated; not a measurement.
{"formula": "Nd5Sb3", "space_group": "P6_3/mcm", "property": "electric field gradients and quadrupole couplings", "method": {"name": "r²SCAN+rVV10", "program": "our DFT code", "known_error": "In our tests on 74 crystals, 83 quadrupole couplings of various elements lay typically 10% from the measured ones, and within 25% four times in five, though small ones can be far off."}, "notes": ["The gradients are for atoms at rest. Vzz is the tensor's principal value of largest size. A coupling is the size of eQVzz/h, for the isotope's tabulated quadrupole moment Q (Stone, IAEA, INDC(NDS)-0833, 2021). A site's number counts its element's sites in the structure's order.", "Spin–orbit coupling is left out, which can move the gradients at and beside Sb. In our tests it moved some heavy elements' by next to nothing, and Bi's in Bi₂Se₃ by over half.", "In our tests on five metals of lanthanides with 4f in the core, each relaxed in both codes, our DFT code's and VASP's gradients at atoms other than the lanthanide and Pt differed by up to a quarter, and small ones and their asymmetries by more.", "Any hyperfine field from the 4f moments of Nd is left out.", "The remaining notes are on the crystal's structure and ground state.", "Nd is calculated as trivalent, with its 4f electrons held in the core, so their moment and levels are left out. Its PAW file is pslibrary's, regenerated with an added f projector that was set by agreement with VASP.", "The ground state's values with spin–orbit coupling are our DFT code's without it, plus the changes that VASP finds in r²SCAN, since our DFT code can't add it with our PAW files that hold 4f electrons in the core."], "caution": "The crystal's structure or ground state is in some doubt; see the notes after the results.", "values": {"sites": {"Nd1": {"Vzz_1e21_V_per_m2": null}, "Nd2": {"Vzz_1e21_V_per_m2": null}, "Sb": {"Vzz_1e21_V_per_m2": 6.53, "asymmetry": 0.58, "Vzz_axis": "along c", "isotope": "121Sb", "quadrupole_coupling_size_MHz": 85.7, "highest_NQR_line_MHz": 24.3}}}, "structure": {"cell": {"a": 9.304, "c": 6.471}, "sites": [["Nd", "4d", "1/3", "2/3", 0], ["Nd", "6g", 0.2509, 0, 0.25], ["Sb", "6g", 0.6151, 0, 0.25]], "relaxed_in": "r²SCAN+rVV10", "starting_structure": "a calculated one from the Materials Project"}, "ground_state": {"method": "r²SCAN+rVV10", "program": "our DFT code", "energy_above_hull_meV_per_atom": 0, "magnetic_order_without_4f_moments": "none"}, "notes_on_the_results": {"notes": ["In 10²¹ V/m², Vzz comes out as +12.6 (asymmetry 0.00) at Nd1 and −8.17 (asymmetry 0.15) at Nd2. That isn't given as a value, since the 4f electrons are frozen as a round shell, which leaves out their own gradient.", "By Löwdin's projections, Sb's p orbital along the axis of Vzz holds 1.25 electrons, and the two across it 1.27 each on average. These counts move charge from anions to cations, so they compare only between sites with like neighbours, and to about 0.03 electron. In our tests an imbalance of under 0.2 electron followed the gradient poorly.", "The remaining notes are on the crystal's structure and ground state.", "Learned potentials relaxed some other structures of this formula and put them higher, and DFT didn't calculate them, so one may still be lower."]}, "run_times": {"this_property": ["Our DFT code, r²SCAN+rVV10 single point with electric field gradients, 2 runs (16 atoms): 14 s (216 k-points) and 20 s (490 k-points) on 16 vCPUs (AMD EPYC).", "Our DFT code, r²SCAN+rVV10 single point (16 atoms, 216 k-points): 25 s on 16 vCPUs (AMD EPYC).", "Together these used 16 vCPU-minutes."]}}